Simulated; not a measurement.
{"material": "amorphous Si₆₅Ge₁₅B₁₁La₉ oxide", "family": "silicate glasses and oxynitrides", "design": {"base": "Si", "second": "La", "second_percent": 9, "third": "B", "third_percent": 11, "fourth": "Ge", "fourth_percent": 15, "nitrogen": 0}, "nominal_atomic_percent": {"B": 3.79, "Ge": 5.17, "La": 3.1, "O": 65.52, "Si": 22.41}, "method": "One cell of this glass, which learned potentials quenched from the melt and DFT then relaxed. One cell's values scatter about the glass's. Springs kept the hot anions from pairing. So fast a quench leaves more disorder than a real glass has, and the composition may really crystallise or unmix. VASP then calculated the cells in r²SCAN+rVV10 at one k-point, without spin. A learned potential proposes how the ions follow a strain or a field, and directions in which it slides are pinned. That can leave one cell's modulus a fifth too high. The moduli are Voigt's averages, an upper bound. Neighbours are counted within 1.32 times the cation's usual distance to its three nearest anions, and their means are over the cations. The mean bond length averages each kind of bond's median. The formation energy is from the elements' crystals and molecules, with no correction. The electrons' responses are plain r²SCAN's. The spectrum is of independent electrons on a finer mesh, with the empty bands raised by HSE06's shift. Tauc's line is fitted where α is 30,000 to 200,000 per cm, and no gap is given where it ends well below the cells' lowest transitions. The index is at 633 nm, from ε∞ in a finite field, with that spectrum's dispersion.", "check_against_measurements": {"summary": "Against measurements on dense films and bulk glasses of oxides and oxynitrides, this method's mean error, and its root-mean-square error in a change, were: density 1% low and 5% (45 cases); Young's modulus 18% low and 21% (29 cases); index 1% high and 3% (34 cases); dielectric constant κ 3% low and 37% (76 cases); Tauc gap 13% low and 23% (31 cases, and 1 with no value). Over amorphous materials of all sorts, they were 1% high and 2% for 50 bond lengths, and 1% high and 13% for 53 coordination numbers. No formation energy or thermal conductivity was compared.", "properties": {"density": {"bar": "met", "least_change_taken_as_resolved": "12%"}, "Young's modulus": {"bar": "missed, with an error in a change of 21% (23% among films), against a bar of 11% and 64% for predicting no change", "least_change_taken_as_resolved": "26%"}, "refractive index": {"bar": "missed, with an error in a change of 4.1% among films, against a bar of 3.5% and 19% for predicting no change", "least_change_taken_as_resolved": "7%"}, "dielectric constant κ": {"bar": "missed, with an error in a change of 37% (45% among films), against a bar of 15% and 90% for predicting no change", "least_change_taken_as_resolved": "57%"}, "Tauc gap": {"bar": "missed, with an error in a change of 23%, against a bar of 9% and 39% for predicting no change", "least_change_taken_as_resolved": "26%"}, "mean bond length": {"bar": "missed, with an error in a change of 2.7% among films, against a bar of 2% and 22% for predicting no change", "least_change_taken_as_resolved": "4%"}, "mean coordination number": {"bar": "missed, with an error in a change of 13% (15% among films), against a bar of 10% and 69% for predicting no change", "least_change_taken_as_resolved": "17%"}}}, "atoms_in_the_cell": {"B": 3, "Ge": 5, "La": 3, "O": 63, "Si": 22}, "density_g_per_cm3": 2.714, "youngs_modulus_gpa": 53.495, "mean_coordination": 4.061, "mean_bond_length_angstrom": 1.73, "formation_energy_ev_per_atom": -2.798, "static_dielectric_constant": 4.818, "refractive_index": 1.519, "tauc_gap_ev": 6.391, "bulk_modulus_gpa": 34.39, "shear_modulus_gpa": 21.557, "electronic_dielectric_constant": 2.28, "hse06_gap_between_levels_at_gamma_ev": 5.865, "failures": [], "structure_from_the_learned_potential": {"cubic_cell_side_angstrom": 11.456, "positions_angstrom": {"B": [[7.663, 0.999, 10.335], [8.1, 4.38, 2.115], [6.304, 7.823, 7.595]], "Ge": [[2.279, 6.365, 10.02], [4.387, 5.201, 0.407], [9.352, 4.631, 6.282], [10.774, 3.503, 8.808], [6.533, 9.946, 5.586]], "La": [[10.073, 7.385, 2.522], [7.444, 0.949, 1.716], [9.276, 8.946, 10.576]], "O": [[10.645, 4.73, 10.029], [5.854, 7.622, 8.86], [3.249, 1.312, 1.262], [9.661, 6.335, 6.318], [9.445, 8.033, 8.499], [10.531, 3.827, 5.255], [3.854, 3.586, 0.123], [9.562, 1.485, 4.701], [2.665, 7.411, 8.657], [4.787, 8.302, 11.278], [6.689, 6.784, 6.792], [6.279, 9.938, 1.484], [7.458, 5.585, 2.289], [5.949, 2.856, 7.656], [1.461, 2.324, 11.149], [10.549, 9.379, 1.169], [7.828, 1.273, 6.761], [6.373, 1.378, 10.916], [10.748, 8.695, 6.269], [0.266, 6.833, 7.813], [7.703, 4.566, 5.67], [1.865, 8.09, 6.117], [5.667, 5.847, 10.847], [10.86, 1.937, 9.576], [11.302, 0.21, 0.162], [5.083, 4.773, 6.269], [11.315, 2.935, 2.987], [2.421, 4.737, 9.344], [0.155, 4.957, 1.038], [3.774, 1.493, 10.108], [4.915, 10.715, 10.744], [0.278, 8.027, 3.905], [5.398, 11.303, 5.652], [5.982, 6.105, 4.343], [8.343, 0.041, 10.921], [4.745, 2.333, 5.293], [7.047, 1.367, 4.28], [9.886, 6.795, 0.211], [7.357, 7.993, 10.972], [2.693, 0.215, 3.681], [6.364, 9.115, 7.097], [0.71, 3.569, 7.753], [8.14, 10.648, 5.294], [0.414, 11.209, 2.698], [7.563, 3.211, 1.836], [9.377, 3.756, 7.793], [5.035, 0.724, 3.049], [9.402, 0.16, 2.107], [3.055, 6.281, 0.11], [0.972, 10.33, 5.142], [5.788, 7.549, 2.208], [9.472, 4.589, 2.287], [0.649, 1.452, 4.844], [7.967, 1.746, 9.224], [3.762, 10.234, 1.61], [2.279, 5.536, 6.827], [5.803, 0.496, 8.563], [10.425, 2.643, 0.594], [6.03, 9.208, 4.108], [4.809, 5.145, 2.102], [8.234, 8.598, 2.76], [0.705, 6.82, 10.583], [3.299, 3.175, 7.339]], "Si": [[10.872, 2.442, 4.477], [8.236, 0.816, 5.281], [10.32, 7.504, 7.289], [11.392, 1.732, 11.101], [5.983, 6.048, 2.743], [5.955, 7.437, 10.484], [1.795, 7.018, 7.307], [6.404, 5.56, 5.792], [6.683, 8.821, 2.662], [5.453, 1.072, 4.599], [11.038, 5.81, 11.166], [4.913, 9.728, 0.553], [4.75, 3.254, 6.644], [3.055, 2.216, 11.387], [6.896, 1.611, 8.018], [10.739, 3.75, 1.722], [5.155, 0.668, 10.047], [1.128, 0.072, 4.099], [3.611, 0.215, 2.371], [2.177, 4.245, 7.807], [0.595, 8.759, 5.279], [10.741, 10.931, 1.561]]}}, "structure_relaxed_by_dft": {"cubic_cell_side_angstrom": 11.426, "positions_angstrom": {"B": [[7.662, 1.024, 10.29], [8.09, 4.388, 2.109], [6.286, 7.829, 7.557]], "Ge": [[2.264, 6.316, 9.995], [4.396, 5.153, 0.384], [9.314, 4.616, 6.27], [10.729, 3.467, 8.794], [6.491, 9.949, 5.565]], "La": [[10.03, 7.374, 2.538], [7.393, 0.973, 1.689], [9.246, 8.944, 10.553]], "O": [[10.609, 4.712, 10.001], [5.819, 7.586, 8.807], [3.224, 1.294, 1.246], [9.614, 6.324, 6.291], [9.391, 7.994, 8.486], [10.516, 3.827, 5.257], [3.889, 3.532, 0.078], [9.591, 1.472, 4.683], [2.659, 7.359, 8.63], [4.749, 8.263, 11.23], [6.702, 6.823, 6.725], [6.273, 9.901, 1.485], [7.461, 5.602, 2.284], [5.951, 2.83, 7.597], [1.452, 2.324, 11.108], [10.492, 9.363, 1.202], [7.86, 1.264, 6.724], [6.359, 1.406, 10.856], [10.724, 8.684, 6.288], [0.245, 6.779, 7.795], [7.667, 4.551, 5.653], [1.854, 8.041, 6.104], [5.657, 5.82, 10.783], [10.799, 1.901, 9.573], [11.275, 0.212, 0.212], [5.065, 4.809, 6.326], [11.345, 2.952, 2.995], [2.388, 4.682, 9.322], [0.169, 4.952, 1.03], [3.752, 1.436, 10.057], [4.972, 10.677, 10.713], [0.261, 8.031, 3.907], [5.396, 11.343, 5.642], [5.941, 6.058, 4.324], [8.329, 0.059, 10.891], [4.754, 2.407, 5.22], [7.057, 1.393, 4.248], [9.835, 6.767, 0.214], [7.313, 8.002, 10.927], [2.697, 0.2, 3.67], [6.321, 9.136, 7.086], [0.693, 3.491, 7.731], [8.112, 10.615, 5.245], [0.378, 11.194, 2.751], [7.541, 3.228, 1.81], [9.327, 3.745, 7.785], [5.032, 0.738, 3.023], [9.339, 0.17, 2.137], [3.042, 6.214, 0.117], [0.99, 10.313, 5.176], [5.745, 7.528, 2.204], [9.464, 4.573, 2.315], [0.703, 1.474, 4.869], [7.973, 1.763, 9.179], [3.76, 10.197, 1.594], [2.243, 5.479, 6.8], [5.831, 0.475, 8.519], [10.396, 2.647, 0.613], [5.93, 9.226, 4.098], [4.825, 5.093, 2.074], [8.175, 8.555, 2.861], [0.699, 6.808, 10.558], [3.294, 3.134, 7.313]], "Si": [[10.889, 2.448, 4.481], [8.25, 0.813, 5.235], [10.278, 7.475, 7.279], [11.354, 1.725, 11.092], [5.967, 6.026, 2.729], [5.928, 7.413, 10.428], [1.779, 6.963, 7.286], [6.382, 5.565, 5.783], [6.632, 8.797, 2.686], [5.456, 1.121, 4.565], [10.998, 5.796, 11.134], [4.912, 9.682, 0.542], [4.741, 3.268, 6.615], [3.045, 2.184, 11.329], [6.912, 1.602, 7.967], [10.737, 3.752, 1.736], [5.16, 0.655, 9.992], [1.142, 0.079, 4.126], [3.607, 0.206, 2.356], [2.155, 4.186, 7.782], [0.594, 8.744, 5.289], [10.688, 10.917, 1.603]]}}, "run_times": ["melt and quench on the learned potential PET-MAD-S 1.6 (with VASP's single points, to correct its pressure), 6 runs (96 to 104 atoms): 3,421 to 6,273 s each on 4 vCPUs (AMD EPYC, Intel Xeon).", "r²SCAN+rVV10 relaxation in VASP, 6 runs (96 to 104 atoms): 729 to 1,890 s each on 16 vCPUs (AMD EPYC, Intel Xeon).", "r²SCAN response to a field in VASP, 4 runs (96 to 101 atoms): 1,217 to 2,796 s each on 16 vCPUs (AMD EPYC, Intel Xeon).", "r²SCAN response to a field in VASP (again, by damped steps, as the Born charges had missed their sum rule) (96 atoms): 3,151 s on 16 vCPUs (AMD EPYC).", "r²SCAN+rVV10 force constants in VASP, 4 runs (96 to 101 atoms): 1,310 to 1,556 s each on 16 vCPUs (AMD EPYC).", "r²SCAN+rVV10 elastic constants in VASP, 6 runs (96 to 104 atoms): 1,531 to 3,112 s each on 16 vCPUs (AMD EPYC, Intel Xeon).", "HSE06 levels in VASP, 4 runs (96 to 101 atoms): 163 to 299 s each on 16 vCPUs (AMD EPYC, Intel Xeon).", "r²SCAN optical spectrum in VASP, 4 runs (96 to 101 atoms): 530 to 879 s each on 16 vCPUs (AMD EPYC, Intel Xeon)."]}